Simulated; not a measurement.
{"formula": "Er5Ru19P12", "space_group": "P-62m", "property": "plasma frequency and Fermi velocity", "method": {"name": "r²SCAN", "program": "Our DFT code and BoltzTraP2 26.3.1", "known_error": "In our tests on 28 metals, its plasma frequencies missed the measured ones by 13% in the median and were mostly too high, most of all in the magnets Fe and FeSn, at 1.7 and 2.6 times the measured."}, "notes": ["BoltzTraP2 interpolated the bands from 272 irreducible k-points. The sums over the Fermi surface are at 300 K, without spin–orbit coupling. The plasma frequency is Drude's, unscreened. All electrons are taken to have one mean free path λ, which isn't calculated. Correlations that make electrons heavier are left out.", "The remaining notes are on the crystal's structure and ground state.", "Er is calculated as trivalent, with its 4f electrons held in the core, so their moment and levels are left out. Its PAW file is pslibrary's, regenerated with an added f projector that was set by agreement with VASP."], "values": {"plasma_frequency_eV": 2.08, "rms_fermi_velocity_1e5_m_per_s": 2.46, "resistivity_times_mean_free_path_1e-16_ohm_m2": 29.7, "lowest_plasma_frequency_eV": 1.36, "highest_plasma_frequency_eV": 3.06, "resistivity_times_mean_free_path_along_best_axis_1e-16_ohm_m2": 14.0, "resistivity_times_mean_free_path_along_worst_axis_1e-16_ohm_m2": 67.6}, "structure": {"cell": {"a": 12.413, "c": 3.95}, "sites": [["Er", "2c", "1/3", "2/3", 0], ["Er", "3g", 0.1834, 0, 0.5], ["Ru", "1a", 0, 0, 0], ["Ru", "3f", 0.5547, 0, 0], ["Ru", "3g", 0.7178, 0, 0.5], ["Ru", "6j", 0.1852, 0.8083, 0], ["Ru", "6k", 0.1261, 0.4925, 0.5], ["P", "3f", 0.3726, 0, 0], ["P", "3f", 0.8157, 0, 0], ["P", "6k", 0.1716, 0.6941, 0.5]], "relaxed_in": "r²SCAN", "starting_structure": "a calculated one from the Materials Project"}, "ground_state": {"method": "r²SCAN", "program": "our DFT code", "energy_above_hull_meV_per_atom": 0, "magnetic_order_without_4f_moments": "none"}, "notes_on_the_results": {"notes": ["The plasma frequency is 1.36 eV in the ab plane and 3.06 along c, with a root mean square of 2.08. On their own k-mesh, these sums have 0.40 states per eV and atom at the Fermi level.", "The resistivity times λ is 67.6 × 10⁻¹⁶ Ω m² in the ab plane and 14.0 along c, with a harmonic mean of 29.7."]}, "run_times": {"this_property": ["Our DFT code, r²SCAN single point with band energies, 7 runs (36 atoms, 160 k-points): from 41 s (bands at 54 k-points) to 7.6 min (bands at 320 k-points) on 16 vCPUs, summing to 26 min.", "BoltzTraP2, band interpolation and Boltzmann transport, 4 runs (36 atoms): from 4 s (16 bands, 28 irreducible k-points) to 9 s (17 bands, 272 irreducible k-points) on 4 vCPUs (AMD EPYC), summing to 21 s.", "Together these used 6.8 vCPU-hours."]}}